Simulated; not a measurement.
{"formula": "Ta2V3B2", "space_group": "C2/m", "property": "optical response and colour of a metal", "method": {"name": "r²SCAN", "program": "dft", "known_error": "In our tests on 21 metals, its reflectance near 633 nm missed the measured one by 4 percentage points in the median, but by 19 to 28 in copper, TiN and AuAl₂, and in an earlier test by 38 in VN."}, "notes": ["The spectrum is that of independent particles, without local fields or spin–orbit coupling. The free electrons' damping isn't calculated, but taken as 0.1 eV. The transitions between bands are smeared by 0.1 eV, and their lifetimes, which would smooth peaks and dips, are left out.", "A reflectance is a flat surface's at normal incidence, and the colour is that of its mirror reflection in daylight. They and ε are means over polarisations. The film is free-standing and has that mean ε, and the sunlight is AM1.5G. The sphere is far smaller than the wavelength, and a value for a range is a mean over photon energy.", "The lowest plasmon is taken as the first energy at which ε₁ rises through zero with an ε₂ under 2, or under 5 if that zero is sharp. The strongest peak of energy loss can lie far higher. Over 8 eV ε₁ often grazes zero, so the plasmon can be many eV wide, and another zero could have counted. Its energy hasn't been tested against measurement."], "structure": {"cell": {"a": 8.966, "b": 3.175, "c": 6.049, "beta": 97.43}, "sites": [["Ta", "4i", 0.3649, 0, 0.6408], ["V", "2a", 0, 0, 0], ["V", "4i", 0.3238, 0, 0.1431], ["B", "4i", 0.0688, 0, 0.6291]], "relaxed_in": "r²SCAN", "starting_structure": "a calculated one from the Alexandria database"}, "values": {"unscreened_plasma_energy_of_free_electrons_eV": 4.33, "least_unscreened_plasma_energy_over_polarisations_eV": 3.37, "polarisation_of_plasmon_and_onset": "in the direction in which the crystal conducts best", "lowest_plasmon_eV": 22.68, "interband_onset_eV": null, "reflectance_percent": {"450 nm": 51, "550 nm": 51, "633 nm": 53, "650 nm": 53}, "permittivity_at_633_nm": {"ε1": 4.9, "ε2": 23}, "interband_ε2": {"0.5 eV": 57, "0.75 eV": 31, "1 eV": 29, "1.25 eV": 30, "1.5 eV": 26, "2 eV": 23, "3 eV": 20, "5 eV": 12}, "colour_CIELAB": {"L*": 77, "a*": 1, "b*": 1, "C*": 1}, "sunlight_absorbed_by_an_opaque_piece_percent": 43, "daylight_through_a_10_nm_film_percent": 21, "width_of_hyperbolic_range_eV": 0.0, "absorption_of_a_small_sphere_in_water_um2_per_um3": {"400 to 700 nm": 11, "700 to 1350 nm": 4.8}, "mean_interband_ε2_from_800_to_2500_nm": 32}, "ground_state": {"method": "r²SCAN", "program": "dft", "energy_above_hull_meV_per_atom": 78, "magnetic_order": "none"}, "notes_on_the_results": {"notes": ["The free electrons' plasma energy is 4.33 eV (4.8 perpendicular to the ab plane, 4.7 along b and 3.4 along a). The plasmon is given for light polarised in the direction in which the crystal conducts best. That polarisation's ε₁ first rises through zero at 1.03 eV, but with an ε₂ of 33 that is too damped to count as a plasmon. The lowest zero that is sharp, or has little loss, is the plasmon at 22.68 eV.", "For light polarised in the direction in which the crystal conducts best, the ε₂ of the transitions between bands is already over 1 at 0.3 eV, the lowest energy that is looked at, so no onset is given. A clear window, in which it stays under 1 just above the plasmon, is looked for only where the plasmon lies under 5 eV.", "At 633 nm, depending on the polarisation, the reflectance runs from 50 to 55%, a contrast of 5 points.", "The absorption of a small sphere of it in water has no strong, clear peak between 0.5 and 5 eV, but rises to 44 μm² per μm³ by 5 eV. The sphere's plasmon needs ε₁ near −3.5 and a small ε₂.", "From 0.76 eV to 1.56 eV, ε₁ is negative for one polarisation and positive for another, and that is the widest of several such stretches. But to count as hyperbolic it has to be larger in size than ε₂ in both, and no such range is 0.05 eV wide. Within that stretch it comes nearest at 0.99 eV, where ε is −4.2 + 31i at 43° from c and 4.5 + 35i at 36° from a."]}, "run_times": {"this_property": ["r²SCAN single point with independent-particle optics (7 atoms, 750 k-points, 90 bands, k·p interpolation between the k-points): 1.8 min on 4 vCPUs (AMD EPYC)."]}}